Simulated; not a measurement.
{"material": "amorphous Hf₀.₉Si₀.₁O₂ on 4H-SiC", "family": "amorphous insulators on GaN and silicon carbide", "design": {"channel": "4H-SiC", "host": "Hf", "guest": "Si", "share": 0.1, "nitrogen": 0}, "what": "one cell of amorphous Hf₀.₉Si₀.₁O₂", "formula": "Hf30O66Si3", "method": "Quenched from the melt with the learned potential PET-MAD, which also gave the vibrations, and relaxed with its cell in r²SCAN (our DFT code). The gap with vibrations is from one snapshot, so its difference from the gap at rest is noisy. A gap is at Γ. It passes over one filled level for every 20 anions, and up to as many empty ones that are spread over fewer than ten atoms. The optical permittivity is from r²SCAN in VASP.", "check_against_measurements": {"summary": "Barriers for holes were compared with 18 photoemission values from three groups, mostly of simple oxides on GaN. A change of insulator within one group's values was 0.63 eV off, against 1.03 eV for predicting no change, but among the metal oxides alone it was hardly better than predicting no change. Barriers for electrons failed the same check (1.6 eV off, no better than no change), and oxynitrides, the interface's own dipole and the other properties are unchecked.", "properties": {"barrier for holes": {"bar": "missed, with an error in a change of 0.63 eV, where 0.5 was allowed and predicting no change gives 1.03", "least_change_taken_as_resolved": "0.65 eV"}}, "failed": {"barrier for electrons": "an error in a change of 1.63 eV, against a bar of 0.50 and 1.60 for predicting no change"}}, "known_limit": "Against 12 measured cases on GaN and SiC, ten of this method's conduction edges were within about 0.8 eV, as often high as low. MgO's was about 3 eV too low, and that of an oxide of Al and Ti 1.5 eV too high. So a change in the barrier for electrons between insulators was no better than predicting none.", "caveats": ["By our own rule, a cell is partly crystallised if its cations' strongest Bragg peak is over half a perfect crystal's. Glassy ones have 0.15 to 0.4 of it, and some lie between.", "The hybrid's gaps of these glasses can miss those of real films by about 2 eV either way. Silica's is 9.9 eV against a measured 8.9 (Afanas'ev and Stesmans, 2000), and MgO's barriers on GaN are 2.3 eV for holes and 0.1 for electrons, against a measured 1.2 and 2.8 (Supardan and colleagues, 2019)."], "quench_ps": 13.8, "partly_crystallised": false, "density_g_cm3": 8.204, "optical_permittivity_zz": 3.857, "gap_ev": {"r2scan": 4.918, "hse06": 6.011, "dielectric_dependent_pbe0": 6.853, "dielectric_dependent_pbe0_with_vibrations": 6.474}, "cations": {"Hf": {"anions_around": 6.233, "median_bond_angstrom": 2.09}, "Si": {"anions_around": 4.0, "median_bond_angstrom": 1.632}}, "largest_force_left_ev_angstrom": 0.034, "structure_from_learned_potential": {"lattice_angstrom": [[10.977, 0.0, 0.0], [0.0, 10.977, 0.0], [0.0, 0.0, 10.977]], "sites_fractional": [["Hf", 0.1891, 0.9568, 0.7292], ["Hf", 0.1772, 0.7934, 0.178], ["Hf", 0.1157, 0.2438, 0.6905], ["Hf", 0.3069, 0.5246, 0.0512], ["Hf", 0.1954, 0.5916, 0.398], ["O", 0.6656, 0.5731, 0.9309], ["O", 0.8857, 0.404, 0.8685], ["Hf", 0.8857, 0.6847, 0.2308], ["O", 0.8606, 0.5589, 0.6307], ["O", 0.7581, 0.3765, 0.4397], ["O", 0.3077, 0.7043, 0.3111], ["O", 0.9651, 0.1969, 0.7806], ["O", 0.92, 0.9544, 0.8604], ["Hf", 0.1094, 0.0821, 0.2697], ["O", 0.4961, 0.8849, 0.3399], ["O", 0.8574, 0.846, 0.3198], ["O", 0.4119, 0.6871, 0.7149], ["O", 0.8376, 0.6045, 0.4036], ["Si", 0.8945, 0.126, 0.496], ["O", 0.6342, 0.8169, 0.6237], ["O", 0.5354, 0.7803, 0.8883], ["O", 0.2737, 0.5424, 0.5602], ["Hf", 0.7883, 0.9925, 0.2288], ["O", 0.9997, 0.0452, 0.4305], ["Hf", 0.0851, 0.4615, 0.8579], ["O", 0.449, 0.0343, 0.6268], ["Hf", 0.2291, 0.6831, 0.6849], ["Hf", 0.7211, 0.6701, 0.5475], ["O", 0.4478, 0.543, 0.1846], ["O", 0.4471, 0.2019, 0.3409], ["O", 0.8785, 0.7057, 0.0508], ["O", 0.0591, 0.2555, 0.2744], ["O", 0.2036, 0.1015, 0.609], ["O", 0.8005, 0.1396, 0.381], ["O", 0.1918, 0.3059, 0.8475], ["Hf", 0.4388, 0.0284, 0.2461], ["Hf", 0.4772, 0.8674, 0.7119], ["O", 0.6001, 0.6237, 0.4083], ["O", 0.2899, 0.3035, 0.5759], ["O", 0.8152, 0.0601, 0.6007], ["Hf", 0.6371, 0.2275, 0.3857], ["O", 0.9491, 0.0469, 0.1677], ["O", 0.1645, 0.1175, 0.093], ["O", 0.3132, 0.9073, 0.1688], ["Hf", 0.0041, 0.8574, 0.4781], ["Hf", 0.3086, 0.1812, 0.9668], ["Hf", 0.571, 0.1605, 0.7311], ["O", 0.2253, 0.5664, 0.8295], ["Hf", 0.0531, 0.4202, 0.2163], ["O", 0.6567, 0.5777, 0.694], ["O", 0.526, 0.7879, 0.1152], ["Hf", 0.4122, 0.3761, 0.2565], ["O", 0.6236, 0.0825, 0.2564], ["O", 0.851, 0.8022, 0.569], ["O", 0.7949, 0.7603, 0.8347], ["O", 0.2972, 0.8491, 0.6259], ["O", 0.054, 0.4687, 0.4029], ["Hf", 0.7893, 0.9162, 0.7107], ["Hf", 0.6821, 0.7454, 0.0162], ["O", 0.1334, 0.7929, 0.8032], ["O", 0.3525, 0.9307, 0.8415], ["O", 0.6969, 0.6548, 0.1936], ["O", 0.5545, 0.2174, 0.5495], ["O", 0.4268, 0.4319, 0.4316], ["O", 0.427, 0.0538, 0.0551], ["Hf", 0.9245, 0.4336, 0.521], ["Si", 0.373, 0.4282, 0.5686], ["Hf", 0.8046, 0.5653, 0.8113], ["O", 0.1039, 0.8879, 0.3128], ["O", 0.2786, 0.0675, 0.358], ["O", 0.9611, 0.2493, 0.5433], ["O", 0.7398, 0.9078, 0.0832], ["O", 0.8761, 0.4828, 0.2096], ["O", 0.6037, 0.3569, 0.2549], ["O", 0.9814, 0.614, 0.8422], ["O", 0.2884, 0.7087, 0.0411], ["O", 0.1126, 0.7082, 0.5182], ["O", 0.6321, 0.9932, 0.775], ["Hf", 0.7108, 0.4988, 0.302], ["Hf", 0.0119, 0.066, 0.9866], ["Hf", 0.3999, 0.8653, 0.0029], ["Si", 0.8539, 0.2571, 0.8591], ["O", 0.0702, 0.6471, 0.2443], ["O", 0.4591, 0.4388, 0.684], ["O", 0.2374, 0.4635, 0.2552], ["O", 0.429, 0.4815, 0.939], ["O", 0.8802, 0.1945, 0.9903], ["O", 0.7202, 0.2441, 0.7992], ["Hf", 0.5109, 0.5673, 0.8078], ["Hf", 0.9776, 0.7853, 0.9103], ["O", 0.0726, 0.8721, 0.044], ["Hf", 0.4934, 0.7142, 0.2809], ["O", 0.4351, 0.1954, 0.8375], ["Hf", 0.3592, 0.1416, 0.5122], ["O", 0.0342, 0.9301, 0.6361], ["O", 0.1208, 0.4625, 0.0432], ["O", 0.3435, 0.3132, 0.0951], ["O", 0.1628, 0.0792, 0.8666], ["O", 0.0577, 0.418, 0.6695]]}, "structure_after_r2scan": {"lattice_angstrom": [[10.834, 0.167, -0.192], [0.167, 11.269, 0.18], [-0.192, 0.18, 10.776]], "sites_fractional": [["Hf", 0.1855, 0.9549, 0.718], ["Hf", 0.1812, 0.7885, 0.1838], ["Hf", 0.1136, 0.2313, 0.6975], ["Hf", 0.3014, 0.5315, 0.0433], ["Hf", 0.2059, 0.5761, 0.4035], ["O", 0.663, 0.5947, 0.9277], ["O", 0.8804, 0.4127, 0.8725], ["Hf", 0.8867, 0.6778, 0.2334], ["O", 0.8669, 0.5632, 0.6351], ["O", 0.7599, 0.3768, 0.4506], ["O", 0.3108, 0.6951, 0.3205], ["O", 0.9547, 0.2033, 0.796], ["O", 0.9178, 0.9583, 0.8556], ["Hf", 0.1142, 0.0731, 0.2569], ["O", 0.5049, 0.868, 0.3392], ["O", 0.8692, 0.8406, 0.3119], ["O", 0.4195, 0.6887, 0.7447], ["O", 0.8404, 0.5954, 0.4059], ["Si", 0.902, 0.1348, 0.4757], ["O", 0.6302, 0.8154, 0.618], ["O", 0.5485, 0.8332, 0.8938], ["O", 0.2639, 0.5352, 0.5887], ["Hf", 0.7959, 0.9941, 0.2306], ["O", 0.9975, 0.0407, 0.4154], ["Hf", 0.0828, 0.4588, 0.8571], ["O", 0.4429, 0.035, 0.6264], ["Hf", 0.2347, 0.6856, 0.6924], ["Hf", 0.7218, 0.6709, 0.5446], ["O", 0.4509, 0.5375, 0.1904], ["O", 0.4454, 0.2024, 0.3415], ["O", 0.8751, 0.7179, 0.0511], ["O", 0.0791, 0.2472, 0.2708], ["O", 0.1934, 0.0981, 0.596], ["O", 0.8184, 0.1698, 0.3495], ["O", 0.1935, 0.3044, 0.8564], ["Hf", 0.4424, 0.0185, 0.2568], ["Hf", 0.4849, 0.8722, 0.7137], ["O", 0.5999, 0.6091, 0.4113], ["O", 0.2823, 0.296, 0.5943], ["O", 0.8044, 0.0719, 0.567], ["Hf", 0.6418, 0.2206, 0.393], ["O", 0.9519, 0.0425, 0.1542], ["O", 0.163, 0.1146, 0.0755], ["O", 0.3135, 0.9044, 0.1749], ["Hf", 0.0075, 0.8533, 0.4698], ["Hf", 0.3082, 0.1872, 0.9695], ["Hf", 0.5727, 0.1639, 0.7331], ["O", 0.2272, 0.5617, 0.8433], ["Hf", 0.0563, 0.411, 0.2176], ["O", 0.6568, 0.5786, 0.6906], ["O", 0.5202, 0.773, 0.1097], ["Hf", 0.4091, 0.3733, 0.2561], ["O", 0.6271, 0.0696, 0.2856], ["O", 0.847, 0.8036, 0.5495], ["O", 0.8044, 0.7681, 0.8167], ["O", 0.2996, 0.8447, 0.6242], ["O", 0.0622, 0.4595, 0.4064], ["Hf", 0.8024, 0.9219, 0.6885], ["Hf", 0.6798, 0.7591, 0.0174], ["O", 0.1317, 0.7928, 0.7964], ["O", 0.3391, 0.9317, 0.839], ["O", 0.698, 0.6543, 0.1975], ["O", 0.5469, 0.221, 0.5525], ["O", 0.38, 0.4369, 0.4337], ["O", 0.4293, 0.0497, 0.0645], ["Hf", 0.9266, 0.4355, 0.525], ["Si", 0.3583, 0.4186, 0.5821], ["Hf", 0.8081, 0.5805, 0.8144], ["O", 0.1138, 0.8883, 0.3148], ["O", 0.2847, 0.061, 0.3575], ["O", 0.9712, 0.2446, 0.5408], ["O", 0.7274, 0.9164, 0.0914], ["O", 0.8776, 0.4798, 0.2102], ["O", 0.6022, 0.353, 0.2658], ["O", 0.9876, 0.6163, 0.8574], ["O", 0.2875, 0.7102, 0.0439], ["O", 0.1192, 0.7053, 0.5179], ["O", 0.649, 0.0028, 0.756], ["Hf", 0.7114, 0.4924, 0.3018], ["Hf", 0.0018, 0.0777, 0.9683], ["Hf", 0.3966, 0.8751, 0.0051], ["Si", 0.8427, 0.2725, 0.867], ["O", 0.073, 0.6492, 0.2518], ["O", 0.4661, 0.4231, 0.6849], ["O", 0.2356, 0.4693, 0.2428], ["O", 0.4389, 0.4808, 0.951], ["O", 0.8664, 0.2033, 0.9997], ["O", 0.7082, 0.2635, 0.8009], ["Hf", 0.515, 0.547, 0.8061], ["Hf", 0.9816, 0.7899, 0.9097], ["O", 0.079, 0.8709, 0.0416], ["Hf", 0.4933, 0.7038, 0.2794], ["O", 0.4346, 0.186, 0.8401], ["Hf", 0.3537, 0.1451, 0.5112], ["O", 0.0134, 0.9316, 0.6331], ["O", 0.1156, 0.4551, 0.0429], ["O", 0.344, 0.3104, 0.0956], ["O", 0.1521, 0.0871, 0.8386], ["O", 0.0515, 0.4066, 0.6761]]}, "run_times": ["r²SCAN and HSE06 on the channel's crystal in our DFT code (8 atoms): 8 s on 16 vCPUs (Intel Xeon).", "melt, quench and vibrations of the glass with PET-MAD, 6 runs (99 atoms): 1,576 to 2,757 s each on 4 vCPUs (AMD EPYC).", "r²SCAN relaxation of the glass in our DFT code, 6 runs (99 atoms): 158 to 299 s each on 16 vCPUs (AMD EPYC, Intel Xeon).", "levels of the glass in our DFT code, once with HSE06 and twice with dielectric-dependent PBE0, 6 runs (99 atoms): 419 to 753 s each on 16 vCPUs (AMD EPYC, Intel Xeon).", "melt and quench of the insulator on the channel with PET-MAD, 10 runs (273 atoms): 605 to 1,688 s each on 16 vCPUs (AMD EPYC, Intel Xeon).", "r²SCAN relaxation of the stack in our DFT code, 10 runs (369 atoms): 255 to 599 s each on 16 vCPUs (Intel Xeon)."]}